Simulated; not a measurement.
{"formula": "Al8C3N4", "space_group": "R-3m", "property": "band gap", "method": {"name": "HSE06, without phonons or spin–orbit coupling", "program": "dft", "known_error": "In our tests HSE06 closed several narrow gaps, of up to 0.3 eV, and an optical one of 0.75 eV. A zero can also be false where the real crystal has a lower symmetry."}, "notes": ["The calculation keeps the crystal's symmetry, so it could miss a gap that needs orbitals or charges to order, or atoms to pair."], "structure": {"cell": {"a": 3.213, "c": 55.345}, "sites": [["Al", "6c", 0, 0, 0.0627], ["Al", "6c", 0, 0, 0.1501], ["Al", "6c", 0, 0, 0.2252], ["Al", "6c", 0, 0, 0.3158], ["C", "3a", 0, 0, 0], ["C", "6c", 0, 0, 0.1901], ["N", "6c", 0, 0, 0.0958], ["N", "6c", 0, 0, 0.2826]], "relaxed_in": "r²SCAN", "starting_structure": "a measured one from the Crystallography Open Database"}, "values": {"band_gap_eV": 0.0}, "ground_state": {"method": "r²SCAN", "program": "dft", "energy_above_hull_meV_per_atom": 115, "band_gap_eV": 0.0, "magnetic_order": "none"}, "run_times": {"this_property": ["HSE06 single point with band energies (15 atoms, 100 k-points, bands at 1 k-point): 10 min on 16 vCPUs (AMD EPYC)."]}}